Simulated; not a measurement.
{"series": "Core levels of the compounds MO2Cl2, as free molecules", "what_changes": "the central atom M", "about": "These values are gathered from the members' own records, and the series may have further members that aren't given here. A pair of members is compared in the methods that have both. The methods disagree on it if two put it in opposite orders, each by more than any stated margin, and it's otherwise too close to tell if one is within that margin. Signs are counted likewise. A percentage is null where the mean size is within the margin. Agreement between methods doesn't show that they're right.", "quantities": [{"quantity": "O 1s binding energy from the vacuum level, in eV", "methods_and_checks": ["Plane-wave PAW DFT in VASP 6.6.1, as the difference of total energies with and without a core hole, corrected on a surface for the hole's periodic images. Each functional takes the same structure, which r²SCAN+rVV10 in our DFT code relaxed, mostly from a learned potential's proposal. Each element's binding energies are tied to one measured line, so the functionals' agreement on their size shows little, and it's their changes between members that test them. The runs have a frozen core, and on our test molecules r²SCAN's 2p shifts of Al, Si, P and S were on average 6 to 7% larger than all-electron PySCF's, by up to 0.6 eV, and some metals' were off by as large a share or more. A small shift whose initial- and final-state parts nearly cancel can be off by a larger one. A member with unlike atoms of an element gives the sort that its note names. Unless the quantity names an element, that atom can be of another element from one member to the next, as the one that binds comes first. Outside metals each face has its own zero, its vacuum level, so a change of binding energy between faces includes that of their potentials, and spectra wouldn't show it as it stands. Members can differ in their site and coverage, and their own records have the known errors."], "members": [{"member": "SO2Cl2", "note": "1s of O bonded to S", "r²SCAN": 539.52, "HSE06": 539.49, "RPBE": 539.35, "PBEsol": 539.55}, {"member": "CrO2Cl2", "note": "1s of O bonded to Cr", "r²SCAN": 538.75, "HSE06": 538.87, "RPBE": 538.58, "PBEsol": 538.8}, {"member": "MoO2Cl2", "note": "1s of O bonded to Mo; its sort is unchecked against measurements", "r²SCAN": 538.39, "HSE06": 538.44, "RPBE": 538.25, "PBEsol": 538.47}, {"member": "WO2Cl2", "note": "1s of O bonded to W; its sort is unchecked against measurements", "r²SCAN": 538.13, "HSE06": 538.16, "RPBE": 537.99, "PBEsol": 538.22}], "agreement": {"margin": 0.1, "all methods": {"on_each_member's_sign": {"agree": 4, "disagree": 0}, "on_each_pair's_order": {"agree": 6, "disagree": 0}}, "HSE06 against r²SCAN": {"on_each_member's_sign": {"agree": 4, "disagree": 0}, "on_each_pair's_order": {"agree": 6, "disagree": 0}, "mean_difference": 0.0425, "mean_absolute_difference_as_percent_of_the_mean_size": 0.0, "mean_absolute_difference_in_changes_between_members_as_percent_of_their_mean_size": 10.4}, "RPBE against r²SCAN": {"on_each_member's_sign": {"agree": 4, "disagree": 0}, "on_each_pair's_order": {"agree": 6, "disagree": 0}, "mean_difference": -0.155, "mean_absolute_difference_as_percent_of_the_mean_size": 0.0, "mean_absolute_difference_in_changes_between_members_as_percent_of_their_mean_size": 2.6}, "PBEsol against r²SCAN": {"on_each_member's_sign": {"agree": 4, "disagree": 0}, "on_each_pair's_order": {"agree": 6, "disagree": 0}, "mean_difference": 0.0625, "mean_absolute_difference_as_percent_of_the_mean_size": 0.0, "mean_absolute_difference_in_changes_between_members_as_percent_of_their_mean_size": 4.6}}}, {"quantity": "Cl 2p3/2 binding energy from the vacuum level, in eV", "methods_and_checks": ["Plane-wave PAW DFT in VASP 6.6.1, as the difference of total energies with and without a core hole, corrected on a surface for the hole's periodic images. Each functional takes the same structure, which r²SCAN+rVV10 in our DFT code relaxed, mostly from a learned potential's proposal. Each element's binding energies are tied to one measured line, so the functionals' agreement on their size shows little, and it's their changes between members that test them. The runs have a frozen core, and on our test molecules r²SCAN's 2p shifts of Al, Si, P and S were on average 6 to 7% larger than all-electron PySCF's, by up to 0.6 eV, and some metals' were off by as large a share or more. A small shift whose initial- and final-state parts nearly cancel can be off by a larger one. A member with unlike atoms of an element gives the sort that its note names. Unless the quantity names an element, that atom can be of another element from one member to the next, as the one that binds comes first. Outside metals each face has its own zero, its vacuum level, so a change of binding energy between faces includes that of their potentials, and spectra wouldn't show it as it stands. Members can differ in their site and coverage, and their own records have the known errors."], "members": [{"member": "SO2Cl2", "note": "2p3/2 of Cl bonded to S", "r²SCAN": 207.33, "HSE06": 207.38, "RPBE": 207.17, "PBEsol": 207.28}, {"member": "CrO2Cl2", "note": "2p3/2 of Cl bonded to Cr", "r²SCAN": 206.48, "HSE06": 206.5, "RPBE": 206.37, "PBEsol": 206.51}, {"member": "MoO2Cl2", "note": "2p3/2 of Cl bonded to Mo; its sort is unchecked against measurements", "r²SCAN": 206.54, "HSE06": 206.59, "RPBE": 206.42, "PBEsol": 206.57}, {"member": "WO2Cl2", "note": "2p3/2 of Cl bonded to W; its sort is unchecked against measurements", "r²SCAN": 206.87, "HSE06": 206.92, "RPBE": 206.75, "PBEsol": 206.88}], "agreement": {"margin": 0.1, "all methods": {"on_each_member's_sign": {"agree": 4, "disagree": 0}, "on_each_pair's_order": {"agree": 5, "disagree": 0, "too_close_to_tell": 1}}, "HSE06 against r²SCAN": {"on_each_member's_sign": {"agree": 4, "disagree": 0}, "on_each_pair's_order": {"agree": 5, "disagree": 0, "too_close_to_tell": 1}, "mean_difference": 0.0425, "mean_absolute_difference_as_percent_of_the_mean_size": 0.0, "mean_absolute_difference_in_changes_between_members_as_percent_of_their_mean_size": 3.1}, "RPBE against r²SCAN": {"on_each_member's_sign": {"agree": 4, "disagree": 0}, "on_each_pair's_order": {"agree": 5, "disagree": 0, "too_close_to_tell": 1}, "mean_difference": -0.128, "mean_absolute_difference_as_percent_of_the_mean_size": 0.1, "mean_absolute_difference_in_changes_between_members_as_percent_of_their_mean_size": 5.2}, "PBEsol against r²SCAN": {"on_each_member's_sign": {"agree": 4, "disagree": 0}, "on_each_pair's_order": {"agree": 5, "disagree": 0, "too_close_to_tell": 1}, "mean_difference": 0.005, "mean_absolute_difference_as_percent_of_the_mean_size": 0.0, "mean_absolute_difference_in_changes_between_members_as_percent_of_their_mean_size": 9.0}}}]}